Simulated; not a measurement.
{"formula": "Sc4In2O9", "space_group": "P-3c1", "property": "point defect", "of": {"defect": "Cl on O's site", "site": ["O", "6f", 0.3069, 0, 0.25]}, "method": {"name": "r²SCAN supercell at one k-point, searched from several starting structures in PBEsol, relaxed in VASP, given its energies by single points in our DFT code, corrected for its size, and set against HSE06's band edges", "program": "VASP 6.6.1 for the supercells' structures, with our DFT code for their energies, our DFT code for the band edges and the permittivity, and pydefect 0.10.1 for the correction", "known_error": "Twenty donors' levels were 0.15 eV from measured ones on average, but the seven deeper than 0.1 eV were 0.4 off and the worst 1.4; formation energies were 0.5 eV off for Schottky and Frenkel pairs, nearly all in halides, and a like calculation of neutral oxygen vacancies was 0.8 eV off. All those tests but the oxygen vacancies' had VASP's energies for the supercells, and not our DFT code's. The cells weren't relaxed again in our DFT code, which would usually change the energies only slightly."}, "notes": ["The remaining notes are on the crystal's structure and ground state.", "The gap in r²SCAN is typically 20 to 30% too narrow, by our tests."], "caution": "Some of these results are doubtful; see the notes after them.", "values": {"host_band_gap_eV": 5.43, "stable_charges": null, "transition_levels": [{"charges": "+1/0", "above_valence_band_eV": null, "below_conduction_band_eV": null}, {"charges": "0/-1", "above_valence_band_eV": null, "below_conduction_band_eV": null}], "formation_energy_with_fermi_level_at_valence_band_top_eV": {"+1": -1.2, "0": null, "-1": 8.21}, "formation_energy_with_fermi_level_in_mid_gap_eV": 1.52, "growth_for_these_energies": {"favours_the_defect": "most", "chemical_potentials_from_elements_at_0_K_eV": {"Cl": -1.86, "O": -3.0}, "in_equilibrium_with": ["the phases into which the crystal would decompose, in its place", "solid In₂O₃ from the Materials Project", "solid In₇Cl₉ from the Materials Project", "solid InOCl from the Materials Project"]}, "unpaired_electrons": {"+1": 0, "0": 1, "-1": 0}}, "structure": {"cell": {"a": 5.382, "c": 14.412}, "sites": [["Sc", "4d", "1/3", "2/3", 0.022], ["Sc", "4d", "1/3", "2/3", 0.3116], ["In", "4c", 0, 0, 0.1426], ["O", "6f", 0.3069, 0, 0.25], ["O", "12g", 0.0339, 0.3764, 0.9177]], "relaxed_in": "r²SCAN", "starting_structure": "a calculated one from the Alexandria database"}, "ground_state": {"method": "r²SCAN", "program": "our DFT code", "energy_above_hull_meV_per_atom": 45, "magnetic_order": "none"}, "notes_on_the_results": {"notes": ["Charges from +1 to −1 were calculated, in a supercell of 120 atoms whose images lie 10.8 Å apart. There, at one mean-value k-point, away from Γ, VASP relaxed 13 defect structures with PBEsol, and then, with r²SCAN, the best at each charge that the defect held. A relaxation stops, often at its first step in the second functional, once it is predicted to gain under 4 meV more in the first or 8 meV in the second, and that gain is counted. One that runs out of steps may have up to 50 meV left. The size correction (after Kumagai and Oba) uses a static permittivity of 15.8 to 17.3 by axis. Of two sites it is on the one that is lowest at a charge of +1, by 0.14 eV in PBEsol. Its other charges were started only there, and on another site its levels may differ.", "Aligned by the mean electrostatic potential, HSE06's valence-band top lies 0.68 eV below r²SCAN's, and its conduction-band bottom 0.30 eV above r²SCAN's, whose gap is 4.44 eV with the supercell's settings. Unless it is said below, a deep level stays put while those edges move, so its depth changes by that edge's shift.", "The formation energies and levels are from single points in our DFT code with r²SCAN, at the same k-point, on the structures that VASP relaxed: the perfect cell's and the defect's at charges of +1, 0 and −1, and also as the trapped electron distorts it. The elements' energies are our DFT code's too, as the chemical potentials are. The structures, the spins, the orbitals that decide which states count and the relaxation that follows a capture are VASP's. So are r²SCAN's own gap and band edges above.", "At a charge of +1, it has 2 Sc at 2.39 Å and 2 In at 2.57 Å, where O had 2 Sc at 2.07 Å and 2 In at 2.26 Å. At a charge of −1, it has 2 Sc at 2.42 Å, 2 In at 2.53 to 2.85 Å and 1 O at 2.95 Å, where O had 2 Sc at 2.07 Å, 2 In at 2.26 Å and 1 O at 3.02 Å, and one In atom has moved 1.0 Å away from the defect's site. At a charge of 0 the defect has the localised electron. 43% of its orbital is on one In, with 29% in all on three O nearby. The In's 5 bonds to O, of 2.06 to 2.33 Å, lengthen by between 0.10 and 0.30 Å, and its bond to Cl, of 2.57 Å, lengthens by 0.10 Å. The In moves 0.28 Å relative to those neighbours.", "These energies put the crystal 45 meV per atom above its competing phases of other formulas, so it is taken as level with them, which narrows the chemical potentials' range or fixes them.", "The following capture's numbers are only for information, and aren't settled, since the energy of one of its two charges isn't. At a charge of 0 the defect can capture a hole from the valence-band top, which frees 4.61 eV. The atoms then move, by 3.3 amu^½ Å in mass-weighted distance, and give 1.29 eV to phonons, so the emission peaks at 3.32 eV. Of that relaxation, 0.24 eV is the correction for the cell's size, mostly for the ions' polarisation beyond it. The motion and its forces are only those within the cell. By the forces that set off that motion, the phonons' mean energy is 57 meV, and so the Huang–Rhys factor is 23. That makes the band 0.64 eV wide at half its height in the cold, and 0.71 eV at 300 K. The two states' parabolas cross 2.1 eV up, which is the classical barrier to capture without light. Any error in HSE06's gap passes into these energies.", "At a charge of 0 the electron is loosely trapped. In our tests such ones came out up to 1.1 eV deeper than in HSE06, so that charge's energy and levels aren't settled.", "These numbers aren't settled, and are only for information. The charges that came out stable are +1, 0 and −1. With the Fermi level at the valence-band top, the formation energy came out at 3.42 eV at a charge of 0. A localised carrier's energy is from an orbital of the distorted cell without it, and moves with its band edge from r²SCAN to HSE06. Counted from the valence-band top, the runs put the level (+1/0) at 4.61 eV and the level (0/−1) at 4.79 eV.", "Cl₂ and O₂ are taken as no richer than at 1000 K and 1 bar, and all else is at 0 K. With the Fermi level less than 1.20 eV above the valence-band top its energy is below zero, so it would form until it had pushed the Fermi level back. The supercell's shape and volume were held, and the strain around this Cl reaches its images, so the formation energies may be too high or too low.", "Only the nearest neighbours are listed, so longer bonds may be left out. HSE06 often makes so wide a gap too narrow, by a few tenths of an eV or, in the widest, by over 2 eV, so levels may lie further from one edge or both than is given, and one just inside the true gap may be missed. The edges' error also passes into the formation energies of charged states, and of those with a shallow or localised carrier."]}, "run_times": {"this_property": ["Our DFT code, r²SCAN single point, 6 runs: from 14 s (30 atoms, 36 k-points) to 2.1 min (120 atoms, 1 k-point, spin-polarised) on 4 vCPUs (Intel Xeon), summing to 6.2 min.", "Our DFT code, HSE06 single point (30 atoms, 36 k-points): 87 s on 16 vCPUs (AMD EPYC).", "Our DFT code, r²SCAN single point with band energies (30 atoms, 72 k-points, bands at 4 k-points): 19 s on 4 vCPUs (AMD EPYC).", "Our DFT code, r²SCAN DFPT Γ-point phonons, permittivity and Born charges with their ground state (30 atoms, 36 k-points, further k-points of its own for the field's response): 64 s on 16 vCPUs (AMD EPYC).", "pydefect, finite-size charge corrections, 17 runs: 2 to 6 s each on 4 vCPUs, summing to 44 s.", "Our DFT code, r²SCAN single point with band energies (30 atoms, 72 k-points, bands at 14 k-points): 51 s on 4 vCPUs (Intel Xeon).", "Its runs, timed or not, include those on the perfect crystal, and any on an element, but not those behind its hull of competing phases."]}}